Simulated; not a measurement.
{"formula": "Y2Ir3Si4", "space_group": "Cmce", "property": "Bader charges", "method": {"name": "r²SCAN, with Bader's analysis of the density", "program": "our DFT code", "known_error": "In our tests on over 100 crystals, our DFT code's and VASP's mean charges of an element differed by 0.01 e in the median, and by about 0.3 e at most, in perchlorates, where our DFT code's match a calculation with all the electrons."}, "notes": ["Sites are numbered by element in the order of the structure's list, and are given only where an element's atoms differ by 0.05 e or more.", "A Bader charge is not an oxidation state: in a salt it's usually smaller, and in an alloy it also counts how the atoms share the space.", "Our own script averages the atoms' charges, and gives any maximum of the density on a bond between two like atoms of a non-metal or metalloid to those atoms.", "Electrons between the atoms, as in an electride, count as an atom's unless the density has a maximum there.", "The values leave out spin–orbit coupling."], "structure": {"cell": {"a": 5.58, "b": 14.658, "c": 7.152}, "sites": [["Y", "8f", 0, 0.1065, 0.405], ["Ir", "4a", 0, 0, 0], ["Ir", "8e", 0.25, 0.2714, 0.25], ["Si", "8e", 0.25, 0.4368, 0.25], ["Si", "8f", 0, 0.1813, 0.0243]], "relaxed_in": "r²SCAN", "starting_structure": "a calculated one from the Alexandria database"}, "values": {"mean_charges_e": {"Y": 1.68, "Ir": -1.59, "Si": 0.35}, "charges_of_unlike_sites_e": {"Ir1": -1.78, "Ir2": -1.49, "Si1": 0.17, "Si2": 0.54}, "mean_basin_volumes_Å3": {"Y": 13.9, "Ir": 21.6, "Si": 13.4}}, "ground_state": {"method": "r²SCAN", "program": "our DFT code", "energy_above_hull_meV_per_atom": 115, "magnetic_order": "none"}, "run_times": {"this_property": ["Our DFT code, r²SCAN single point with Bader charges (18 atoms, 320 k-points): 36 s on 16 vCPUs (Intel Xeon)."]}}